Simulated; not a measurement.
{"formula": "Sc3Ir2In3", "space_group": "P-62m", "property": "relaxed structure and formation energy", "method": {"name": "r²SCAN", "program": "dft", "known_error": "On alloys and other crystals with few anions or none in our tests, it missed measured formation enthalpies by 0.05 eV per atom and volumes by 1.5% on average. Its competing phases and elements may have used one too. Put on one zero, their energies agreed within 0.13 meV per atom in nine of ten, but about one magnetic run in fifty ended in another state."}, "notes": ["A learned potential took the relaxation's first steps, and DFT finished it. No distortion of lower symmetry was looked for, except any that an order of spins or orbitals brings, so the crystal may be unstable against one.", "The values with spin–orbit coupling rest on a further run, with no atom moved. All the others leave it out.", "The hull is built from a list of measured and predicted phases of these elements, in the same method. Most of those were relaxed by a learned potential and then loosely by DFT, which in a few left the potential's cell as it was.", "In our tests the cohesive energies of 22 transition metals missed by 0.4 eV per atom on average, and a compound carries its elements' errors in proportion.", "The states at the Fermi level are averaged over about 0.1 eV.", "The formation energy is relative to hcp Sc (ferromagnetic in r²SCAN, unlike the real metal; the moments lower it by about 40 meV per atom), fcc Ir and tetragonal In.", "Our list of phases has no other structure of this formula, so none was compared."], "structure": {"cell": {"a": 7.499, "c": 3.241}, "sites": [["Sc", "3f", 0.4216, 0, 0], ["Ir", "2d", "1/3", "2/3", 0.5], ["In", "3g", 0.7655, 0, 0.5]], "relaxed_in": "r²SCAN", "before_relaxation": {"source": "a calculated one from the Alexandria database", "space_group": "P-62m", "cell": {"a": 7.575, "c": 3.223}, "sites": [["Sc", "3f", 0.4203, 0, 0], ["Ir", "2d", "1/3", "2/3", 0.5], ["In", "3g", 0.7645, 0, 0.5]]}}, "values": {"formation_energy_eV_per_atom": -0.754, "energy_above_hull_meV_per_atom": 12, "cohesive_energy_eV_per_atom": 4.95, "band_gap_eV": 0.0, "states_at_fermi_level_per_eV_per_atom": 0.59, "unenhanced_sommerfeld_coefficient_mJ_per_K2_per_mol_of_atoms": 1.4, "density_g_per_cm3": 9.09, "volume_Å3_per_atom": 19.73, "magnetic_order": "none", "formation_energy_with_spin_orbit_eV_per_atom": -0.749, "band_gap_with_spin_orbit_eV": 0.0, "states_at_fermi_level_with_spin_orbit_per_eV_per_atom": 0.59, "dimensions_of_bonding": 3, "is_polar": false, "nearest_neighbours_Å": {"Sc–Ir": 2.77, "Ir–In": 2.94}, "neighbours": {"Sc": "4 Ir at 2.77 Å, 6 In (2 at 3.05 and 4 at 3.19 Å) and 2 Sc at 3.24 Å", "Ir": "6 Sc at 2.77 Å, 3 In at 2.94 Å and 2 Ir at 3.24 Å", "In": "2 Ir at 2.94 Å, 6 Sc (2 at 3.05 and 4 at 3.19 Å) and 4 In (2 at 3.05 and 2 at 3.24 Å)"}, "lowest_mixture_of_other_formulas": [{"formula": "Sc3Ir2In4", "space_group": "P-6", "share_of_atoms": 0.703, "formation_energy_eV_per_atom": -0.7, "structure_is_from": "our own calculations"}, {"formula": "Sc5Ir2In4", "space_group": "Pbam", "share_of_atoms": 0.172, "formation_energy_eV_per_atom": -0.779, "structure_is_by_analogy": true}, {"formula": "ScIr", "space_group": "Pm-3m", "share_of_atoms": 0.125, "formation_energy_eV_per_atom": -1.122, "structure_is_from": "the Materials Project"}], "energy_above_that_mixture_meV_per_atom": 12}, "notes_on_the_results": {"notes": ["The relaxed crystal is itself among the listed phases, one from Alexandria.", "No lower state came from starting with parallel or opposed spins."]}, "run_times": {"relaxation_and_ground_state": ["The learned potential PET-MAD, first guess at the structure, which DFT may not use (8 atoms): 16 s on 4 vCPUs (AMD EPYC).", "r²SCAN single point, 11 runs: from 8 s (8 atoms, 275 k-points, spin-polarised, light settings) to 45 s (16 atoms, 150 k-points, spin-polarised, light settings) on 4 vCPUs, summing to 3.0 min.", "r²SCAN single point (16 atoms, 198 k-points, spin-polarised, light settings): 34 s on 16 vCPUs (Intel Xeon).", "r²SCAN relaxation, 2 runs (8 atoms, 4 steps): 14 s (300 k-points) and 26 s (735 k-points) on 4 vCPUs.", "r²SCAN single point with band energies (8 atoms, 324 k-points, bands at 144 k-points): 3 s on one H100 GPU.", "r²SCAN single point with density of states (8 atoms, 144 k-points, 1,152-point k-mesh for the density of states): 25 s on 4 vCPUs (Intel Xeon Platinum 8488C).", "r²SCAN+SOC single point with density of states (8 atoms, 144 k-points, 1,152-point k-mesh for the density of states): 30 s on 16 vCPUs (Intel Xeon).", "Together these used 35 vCPU-minutes and 3 s of an H100."]}}